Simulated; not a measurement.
{"formula": "Zr3SiO8", "space_group": "I-42m", "property": "Seebeck coefficient against doping and temperature", "of": {"carriers": "electrons"}, "method": {"name": "Boltzmann equation at a constant relaxation time, on r²SCAN's bands with spin–orbit coupling", "program": "The DFT code and BoltzTraP2 26.3.1"}, "notes": ["BoltzTraP2 interpolated the bands from 133 k-points that symmetry leaves distinct, and misses further points near the edges by about 1 meV.", "Each mass is that of one parabolic band with as many electrons and the same conductivity or Seebeck coefficient.", "The values without an axis are for grains of all orientations side by side.", "While one sign of carrier conducts, the coefficient depends on how the relaxation time changes with energy, and not on its length. The second set of values has scattering in proportion to the density of states, which in doped crystals missed measurements by more, nearly always falling short, and sometimes had the wrong sign.", "Doping only moves the Fermi level in the static crystal's bands, which is crude at 10²¹ per cm³. Phonon drag and polarons are left out, and whether the crystal can be so doped or so heated isn't calculated.", "The remaining notes are on the crystal's structure and ground state.", "The gap in r²SCAN is typically 20 to 30% too narrow, by our tests."], "caution": "Some of these results are doubtful; see the notes after them.", "structure": {"cell": {"a": 4.966, "c": 10.455}, "sites": [["Zr", "2a", 0, 0, 0], ["Zr", "4d", 0, 0.5, 0.25], ["Si", "2b", 0, 0, 0.5], ["O", "8i", 0.1893, 0.1893, 0.1613], ["O", "8i", 0.201, 0.201, 0.4161]], "relaxed_in": "r²SCAN", "starting_structure": "a calculated one from the Open Quantum Materials Database"}, "values": {"net_doping_per_cm3": [1e+18, 1e+19, 1e+20, 1e+21], "seebeck_coefficient_microvolt_per_K": {"300 K": [-674, -477, -287, -139], "600 K": [-795, -597, -400, -211], "900 K": [-848, -650, -452, -257]}, "seebeck_coefficient_with_scattering_by_density_of_states_microvolt_per_K": {"300 K": [-573, -376, -184, -25], "600 K": [-700, -502, -305, -123], "900 K": [-780, -582, -385, -198]}, "seebeck_coefficient_by_axis_microvolt_per_K": {"a": {"300 K": [-676, -479, -289, -141], "600 K": [-796, -598, -401, -212], "900 K": [-848, -650, -452, -256]}, "c": {"300 K": [-659, -462, -272, -124], "600 K": [-783, -585, -388, -202], "900 K": [-852, -654, -456, -264]}}, "conductivity_over_relaxation_time_1e18_per_ohm_m_s": {"300 K": [0.014, 0.14, 1.3, 10], "600 K": [0.0073, 0.073, 0.72, 6.4], "900 K": [0.0051, 0.051, 0.5, 4.7]}, "conductivity_over_relaxation_time_by_axis_1e18_per_ohm_m_s": {"a": {"300 K": [0.018, 0.18, 1.7, 13], "600 K": [0.0098, 0.098, 0.96, 8.5], "900 K": [0.0068, 0.068, 0.68, 6.3]}, "c": {"300 K": [0.005, 0.05, 0.47, 3.3], "600 K": [0.0024, 0.024, 0.23, 2.0], "900 K": [0.0016, 0.016, 0.16, 1.5]}}, "fermi_level_above_the_conduction_band_bottom_eV": {"300 K": [-0.13, -0.07, -0.01, 0.07], "600 K": [-0.35, -0.23, -0.12, 0.01], "900 K": [-0.6, -0.42, -0.24, -0.06]}, "conductivity_mass_in_electron_masses": {"300 K": [2.1, 2.1, 2.2, 2.8], "600 K": [3.8, 3.9, 3.9, 4.4], "900 K": [5.5, 5.6, 5.6, 6.0]}, "seebeck_mass_in_electron_masses": {"300 K": [4.1, 4.1, 4.3, 5.5], "600 K": [5.2, 5.2, 5.2, 5.3], "900 K": [5.2, 5.2, 5.2, 5.2]}, "highest_power_factor_over_relaxation_time_1e10_W_per_m_K2_s": {"300 K": 20, "600 K": 28, "900 K": 31}, "doping_at_that_power_factor_per_cm3": {"300 K": 1e+21, "600 K": 1e+21, "900 K": 1e+21}, "seebeck_coefficient_at_that_power_factor_microvolt_per_K": {"300 K": -139, "600 K": -211, "900 K": -257}, "gap_of_these_bands_eV": 4.53}, "ground_state": {"method": "r²SCAN", "program": "dft", "energy_above_hull_meV_per_atom": 47, "magnetic_order": "none"}, "notes_on_the_results": {"notes": ["The bands have a gap of 4.53 eV, against a gap of 4.53 eV without spin–orbit coupling.", "Within 0.3 eV of their bottom, the conduction bands have minima at the zone-boundary point k = (0.5, 0.5, 0) (2 valleys), at a point near k = (0.54, 0, 0.01) (4 valleys, 0.07 eV higher) and at the zone-boundary point k = (0.5, 0.5, 0.5) (2 valleys, with one spin, 0.08 eV higher). Here k is in the reciprocal axes of the conventional cell. Valleys with a barrier of under 15 meV between them count as one. Where the coupling parts the spins, a valley that is named for a point may lie beside it.", "The highest power factor is sought among the dopings of 10¹⁷ to 10²¹ per cm³ that give the coefficient the carriers' own sign, and leave the Fermi level within 0.5 eV of the gap. At 300, 600 and 900 K it is still rising at one of those limits."], "on_the_method": {"known_error": "In our only tests with gaps over 1 eV in r²SCAN, on three oxides and TiCoSb, whose gaps reach 2.2 eV, it fell short of all 14 measured coefficients, typically by a third."}}, "run_times": {"this_property": ["r²SCAN+SOC single point with band energies, 2 runs (12 atoms, 75 k-points): 10 s (bands at 38 k-points) and 24 s (bands at 127 k-points) on 16 vCPUs (AMD EPYC).", "BoltzTraP2, band interpolation and Boltzmann transport (12 atoms, 22 bands, 133 irreducible k-points): 15 s on 4 vCPUs (AMD EPYC).", "BoltzTraP2, band interpolation and search for valleys (12 atoms, 22 bands, 133 irreducible k-points): 4 s on 4 vCPUs (AMD EPYC).", "Together these used 10 vCPU-minutes."]}}